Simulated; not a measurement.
{"formula": "Ba2Ir3PdSb4", "space_group": "P-4m2", "property": "orbital make-up of the electronic states", "method": {"name": "r²SCAN, with Löwdin's projections of the states", "program": "our DFT code", "known_error": "In our tests on 61 crystals, our DFT code and VASP agreed within 0.05 eV on a centre and 1 point on a share nine times in ten, but another choice of orbitals often changes a share by 10 to 60% of itself, and typically moves a centre by 0.1 eV, or by 0.3 for an early metal's d and 0.7 for a metal's p."}, "notes": ["Our DFT code projects the states on free atoms' orbitals, made orthogonal by Löwdin's method, and our own script averages over energy, so counts and shares are approximate.", "A shell's centre is the mean energy of the middle 80% of its filled states, over all its element's atoms, and its marks are the means around their 10% and 90% points. Its count includes its share of the bonds, so a formally empty shell has one too.", "Energies are from the Fermi level, and states are counted down to −12 eV, or −17 for Ba 5p, Sb 5s and Sb 5p. A shell may have gaps between its marks, so its centre is a mean and needn't be a level. Weight in a distant band can pull a mark far out, and the centre too.", "Densities of states are of both spins, and are converged to about 5%, except beside narrow peaks and in dips. Those at the Fermi level are averaged over about 0.1 eV, so beside a steep edge they take in its tail.", "The rest of the states lies in shells that aren't named, such as most elements' outer s, or in no orbital, as between the atoms. Most metals' empty p shells aren't projected on, so their neighbours' counts and shares take in part of that weight.", "The empty d shell of Ba is projected on for the shares, and not for the counts.", "The d shell of Ba is wide enough to take in part of the neighbours' states, so its weight at the Fermi level can be too high.", "These states are calculated without spin–orbit coupling, which would split Ba 5p, Ir 5d and Sb 5p."], "values": {"filled_shells": {"Ba 5p": {"electrons_per_atom": 6.0, "centre_eV": -13.26, "lower_mark_eV": -13.5, "upper_mark_eV": -11.9}, "Ir 5d": {"electrons_per_atom": 8.3, "centre_eV": -2.5, "lower_mark_eV": -4.6, "upper_mark_eV": -0.9}, "Pd 4d": {"electrons_per_atom": 9.4, "centre_eV": -3.2, "lower_mark_eV": -4.6, "upper_mark_eV": -1.8}, "Sb 5s": {"electrons_per_atom": 1.6, "centre_eV": -9.94, "lower_mark_eV": -11.5, "upper_mark_eV": -5.1}, "Sb 5p": {"electrons_per_atom": 3.6, "centre_eV": -3.67, "lower_mark_eV": -6.3, "upper_mark_eV": -0.7}}, "states_at_the_fermi_level_per_eV_per_atom": 0.55, "mean_states_per_eV_per_atom_in_ranges_from_the_fermi_level": {"−1.5 to 0 eV": 0.65, "−0.3 to 0 eV": 0.55, "0 to 0.3 eV": 0.48, "0 to 1.5 eV": 0.4}, "shares_at_the_fermi_level_percent": {"Ir 5d": 37, "Sb 5p": 30, "Ba 5d": 16, "Pd 4d": 7, "Sb 5s": 2, "the rest": 8}, "states_at_the_fermi_level_per_eV_per_atom_of_its_element": {"Ba 5d": 0.43, "Ir 5d": 0.69, "Pd 4d": 0.36, "Sb 5s": 0.031, "Sb 5p": 0.42}}, "structure": {"cell": {"a": 4.738, "c": 10.439}, "sites": [["Ba", "2g", 0, 0.5, 0.2494], ["Ir", "1a", 0, 0, 0], ["Ir", "2g", 0, 0.5, 0.6174], ["Pd", "1b", 0.5, 0.5, 0], ["Sb", "1c", 0.5, 0.5, 0.5], ["Sb", "1d", 0, 0, 0.5], ["Sb", "2g", 0, 0.5, 0.8734]], "relaxed_in": "r²SCAN", "starting_structure": "a calculated one from the Alexandria database"}, "ground_state": {"method": "r²SCAN", "program": "our DFT code", "energy_above_hull_meV_per_atom": 27, "magnetic_order": "none"}, "notes_on_the_results": {"notes": ["Within 1.5 eV of the Fermi level the density of states, per eV and atom and averaged over about 0.1 eV, is highest (0.80) at −0.45 eV. Within 1.5 eV of the Fermi level it is lowest (0.22) at +1.35 eV."]}, "run_times": {"this_property": ["Our DFT code, r²SCAN single point with density of states, 2 runs (10 atoms, 256 k-points, 1,372-point k-mesh for the density of states): 32 to 38 s each on 16 vCPUs (AMD EPYC).", "Of these, the runs added for the analysis of the shells (methods run: r²SCAN) used 8.5 vCPU-minutes.", "Of these, the runs added for the analysis of the Fermi level (methods run: r²SCAN) used 10 vCPU-minutes.", "A calculation may also rest on runs that weren't added for it."]}}